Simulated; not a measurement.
{"formula": "C12H16N2O3", "space_group": "P-1", "property": "refractive index and optical absorption", "method": {"name": "r²SCAN+rVV10 by independent particles, moved to HSE06's gap, without excitons, local fields, phonons or spin–orbit coupling", "program": "dft", "known_error": "In our tests on three crystals of molecules or rare-gas atoms the refractive index was 6 to 9% too high, partly because their relaxed cells are denser than the measured ones."}, "notes": ["Local fields, which are strong in a molecule or a molecular ion, would lower the index most along its bonds, and can halve the birefringence, though they hardly changed a carbonate's.", "The onsets rest on HSE06's gap, which is too narrow in such crystals, and leave out excitons, which lower a real edge and so take back much of that error, or reverse it. In our two tests, that gap lay 0.3 and 0.4 eV above the measured edge of absorption.", "Coordinates of k are in the reciprocal axes of the conventional cell.", "The remaining notes are on the crystal's structure and ground state.", "In a crystal of molecules, the gap in r²SCAN+rVV10 was typically 35 to 45% narrower than by G₀W₀ in our tests."], "values": {"refractive_index_at_long_wavelengths": 1.67, "electronic_permittivity": 2.8, "refractive_index_at_589_nm": 1.7, "refractive_index_at_589_nm_by_polarisation": {"at 45° from b": 1.59, "at 29° from a": 1.74, "at 11° from c": 1.77}, "birefringence_at_long_wavelengths": 0.156, "birefringence_at_589_nm": 0.176, "abbe_number": 35, "onset_of_direct_absorption_at_1_per_μm_eV": 5.52, "onset_above_band_gap_eV": 0.11, "onset_of_direct_absorption_at_10_per_μm_eV": 5.58, "direct_absorption_at_589_nm_per_μm": 0, "efficiency_of_an_ideal_solar_cell_0.5_μm_thick_by_direct_absorption_percent": 0.0}, "structure": {"cell": {"a": 5.313, "b": 9.502, "c": 12.146, "alpha": 72.63, "beta": 79.25, "gamma": 76.16}, "sites": [["C", "2i", -0.0094, 0.2006, 0.0577], ["C", "2i", 0.0395, 0.2029, 0.941], ["C", "2i", 0.0495, 0.2771, 0.2284], ["C", "2i", 0.1228, 0.4039, 0.3649], ["C", "2i", 0.1079, 0.8033, 0.3323], ["C", "2i", 0.1224, 0.2784, 0.1018], ["C", "2i", 0.2198, 0.2838, 0.8667], ["C", "2i", 0.2528, 0.8808, 0.3866], ["C", "2i", 0.3042, 0.3578, 0.0277], ["C", "2i", 0.2906, 0.0334, 0.3082], ["C", "2i", 0.3526, 0.3607, 0.9105], ["C", "2i", 0.4548, 0.1072, 0.3542], ["H", "2i", 0.0656, 0.8578, 0.0916], ["H", "2i", 0.0625, 0.1191, 0.7039], ["H", "2i", 0.1529, 0.8605, 0.8848], ["H", "2i", 0.1462, 0.6569, 0.7588], ["H", "2i", 0.0413, 0.7074, 0.3959], ["H", "2i", 0.1478, 0.895, 0.4705], ["H", "2i", 0.2338, 0.7629, 0.2616], ["H", "2i", 0.242, 0.4679, 0.4886], ["H", "2i", 0.2546, 0.2887, 0.7749], ["H", "2i", 0.4081, 0.4168, 0.0623], ["H", "2i", 0.3434, 0.9524, 0.6434], ["H", "2i", 0.3801, 0.0238, 0.2206], ["H", "2i", 0.3676, 0.1202, 0.4407], ["H", "2i", 0.445, 0.8111, 0.4044], ["H", "2i", 0.4959, 0.4226, 0.8534], ["H", "2i", 0.4967, 0.394, 0.3941], ["O", "2i", 0.0367, 0.1288, 0.3001], ["O", "2i", 0.1157, 0.5536, 0.6114], ["O", "2i", 0.4726, 0.2542, 0.2763], ["N", "2i", 0.2185, 0.3432, 0.27], ["N", "2i", 0.3039, 0.4164, 0.4228]], "relaxed_in": "r²SCAN+rVV10", "starting_structure": "a measured one from the Crystallography Open Database"}, "ground_state": {"method": "r²SCAN+rVV10", "program": "dft", "energy_above_hull_meV_per_atom": 212, "magnetic_order": "none"}, "notes_on_the_results": {"notes": ["Every transition is moved up by 0.84 eV, which makes the least direct gap 5.52 eV, as in HSE06. The band gap in HSE06 is 5.41 eV, and without phonons nothing is absorbed between the two.", "The transition across r²SCAN+rVV10's least direct gap, at the zone-boundary point k = (0, 0.5, 0.5), is weak: its Kane energy 2|p|²/m is 0.62 eV, as a mean over polarisations. The first transition at that point whose mean Kane energy is 1 eV or more lies 0.31 eV higher. But absorption is strong just above that gap, so the transition across the least direct gap doesn't describe the edge.", "Some polarisation reaches 1 per μm at 5.52 eV, and at 5.77 eV all of them do, a spread of 0.24 eV. The first polarisation lies at 38° from a and the last at 49° from b, 89° apart.", "Up to 13 eV, the mean ε₂, smoothed by 0.1 eV, has peaks of 4.7 at 6.1 eV and 1.2 at 7.6 eV.", "The remaining notes are on the crystal's structure and ground state.", "Its volume ends 8% smaller than in the measured structure from which it began. The calculation leaves out thermal and zero-point expansion."]}, "run_times": {"this_property": ["HSE06 single point with band energies (66 atoms, 12 k-points, bands at 5 k-points): 44 s on 32 vCPUs (Intel Xeon).", "r²SCAN+rVV10 single point with independent-particle optics (66 atoms, 36 k-points, 18-point k-mesh for the optics, 238 bands, k·p interpolation between the k-points): 75 s on 16 vCPUs (Intel Xeon).", "r²SCAN+rVV10 single point with independent-particle optics (66 atoms, 36 k-points, 1 k-point for the optics, 102 empty bands): 45 s on 16 vCPUs (Intel Xeon).", "Together these used 55 vCPU-minutes."]}}